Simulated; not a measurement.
{"material": "amorphous SiO₂/largely crystalline HfO₂ with an oxide layer of 75% V and 25% W", "family": "dipole layers between amorphous silica and largely crystalline hafnia", "design": {"dopant": "W", "codopant": "V", "share": 75}, "added_cations_1e14_per_cm2": {"V": 5.44, "W": 1.81}, "method": "Learned potentials made this structure. NEP89 quenched the two films, and PET-MAD relaxed them, and then, with every mass set to 25 u, melted the middle of the stack at 5000 K, held it at 3200 K for 4.5 ps, cooled it to 1400 K in 9 ps and then to 100 K, and relaxed it. r²SCAN at 500 eV (PAW, Γ point, dipole correction) then relaxed it for up to 12 steps, towards 0.12 eV/Å. Atoms tagged 0 stayed where the potentials put them, and those tagged 2 moved as one body. The undoped stacks' and crystalline oxides' values were calculated beforehand in the DFT code, with the same PAW files. A threshold shift is the vacuum step of a blank, which is the same stack with a layer of HfO₂, less this stack's.", "check_against_measurements": "This method missed its check: for six elements, differences between mean shifts were 0.32 V off, where 0.25 was allowed and predicting no change gives 0.44. That supports a large change's direction, and not its size. The other quantities are unchecked. No measured shift was compared for V. No measured shift was compared for W.", "limits": "There is no silicon channel, gate metal or fixed charge, and the layer was put at the interface by hand. The potentials have no explicit long-range electrostatics. PET-MAD's energies favour large dipoles more than r²SCAN's do, so it probably exaggerates differences between layers. The slab's free faces can set its gap. The melt's height is fixed by an assumed volume for each oxide, which the added thickness mostly repeats.", "note": "This is one small glass. Its step scatters from glass to glass by 0.6 to 1.2 V, depending on the layer, so only the mean of many is a prediction. A state's shares are as the DFT code divides it among the atoms, and another division would give other shares.", "zero_of_the_shifts": "The blank only adds HfO₂ to HfO₂, which should shift nothing, yet its vacuum step lies 0.26 ± 0.05 V from that of the stack with no layer, for an unknown cause. So the zero of these shifts is unsure by about that much, and those from the blank were mostly more negative than the measured ones. This layer's mean shift is negative from the blank and positive from the stack with no layer, so the calculation doesn't show which way it moves a threshold.", "threshold_shift_of_all_cells_V": {"mean": -0.19, "standard_error": 0.072, "cells": 119, "mean_from_the_stack_with_no_layer": 0.081}, "r2SCAN": {"vacuum_step_hafnia_less_silica_eV": 0.271, "slab_gap_eV": 1.297, "highest_filled_state_shares": {"Si": 0.0, "O": 0.95, "Hf": 0.05, "W": 0.0, "V": 0.0}, "lowest_empty_state_shares": {"Si": 0.02, "O": 0.22, "Hf": 0.0, "W": 0.0, "V": 0.76}, "threshold_shift_V": -1.512, "largest_force_left_eV_per_angstrom": 0.107, "dopants": {"V": {"effective_coordination_number": 3.87, "oxygen_bond_angstrom": 1.722, "share_of_its_oxygens_on_Si": 0.35, "share_of_its_oxygens_on_Hf": 0.54}, "W": {"effective_coordination_number": 4.2, "oxygen_bond_angstrom": 1.817, "share_of_its_oxygens_on_Si": 0.11, "share_of_its_oxygens_on_Hf": 0.78}}, "Si_O_Si_bridges": 42, "oxygens_on_one_Si": 12, "O_O_bonds": 0}, "structure_from_the_learned_potentials": {"cell_angstrom": [10.5, 10.5, 30.0], "elements": "Si Si O O O O Si Si O Si Si Si O O Si O O O O O Si Si Si O Si Si O O Si Si O Si O O O O O Si Si O O O O O O O O O O O Si O Si O O O Si O O O Si O O O O O O O O Si Si O O O O O Hf Hf Hf O O O Hf O O O O O Hf O Hf O Hf O O O O Hf O O Hf O Hf Hf Hf O O Hf Hf O Hf O O O O O Hf O O O O O Hf Hf Hf O Hf O Hf O O O O O O Hf O O O O O Hf O Hf W O O O O O O V V V V O O O O O O O O V O O O W V O O O O", "tags": "11101110100010000010101010011111000100001110011001001010010111100110010111211111121212222121212112221222111211222212111221212112221111222222112111111111111111111111111111111", "positions_angstrom": [[1.381, 2.086, 10.729], [8.13, 1.027, 9.117], [1.859, 5.664, 9.503], [2.651, 1.291, 7.142], [2.138, 9.566, 13.121], [8.014, 9.612, 12.427], [3.643, 9.152, 12.597], [8.625, 1.405, 6.032], [10.272, 8.891, 16.442], [2.862, 2.906, 7.072], [1.826, 6.92, 8.425], [10.411, 3.842, 5.983], [4.028, 7.731, 13.195], [6.499, 3.457, 7.306], [7.624, 4.631, 7.35], [4.256, 3.054, 6.151], [7.015, 5.874, 6.526], [8.949, 10.359, 5.61], [4.639, 10.363, 12.999], [7.37, 8.236, 5.484], [8.779, 9.382, 11.007], [3.783, 0.12, 7.179], [2.071, 4.055, 9.609], [3.461, 9.398, 6.148], [8.395, 9.944, 13.968], [7.291, 8.768, 8.69], [8.755, 1.414, 7.676], [9.284, 2.635, 13.85], [9.873, 3.466, 12.56], [7.741, 3.942, 10.221], [0.404, 2.214, 12.048], [3.975, 6.246, 13.848], [2.096, 7.242, 5.279], [6.136, 8.044, 7.8], [7.091, 1.838, 5.546], [2.481, 5.651, 13.974], [9.135, 4.276, 6.895], [0.604, 6.722, 5.766], [6.324, 7.329, 6.337], [3.176, 3.6, 8.531], [2.534, 3.274, 10.991], [10.281, 8.848, 11.383], [7.573, 2.384, 9.779], [7.843, 4.937, 8.913], [9.776, 2.42, 5.4], [7.856, 8.319, 10.159], [1.675, 8.4, 9.192], [1.421, 3.504, 6.566], [3.222, 7.095, 7.602], [8.975, 3.958, 11.304], [3.409, 7.758, 6.124], [8.639, 8.682, 7.731], [5.754, 4.079, 12.43], [4.869, 7.239, 5.615], [3.465, 9.052, 11.0], [10.0, 7.893, 5.501], [8.78, 8.806, 6.083], [1.844, 0.552, 10.301], [7.026, 10.352, 8.938], [6.411, 4.417, 11.0], [1.06, 5.058, 14.505], [4.821, 5.3, 12.857], [0.763, 3.001, 9.472], [5.224, 0.85, 6.955], [3.758, 9.966, 8.64], [0.149, 4.771, 13.147], [1.176, 3.573, 15.162], [0.204, 5.249, 5.146], [0.657, 6.54, 7.384], [2.618, 9.644, 9.761], [5.748, 2.313, 6.434], [9.106, 0.276, 10.205], [2.69, 6.054, 17.489], [2.831, 8.538, 16.284], [7.878, 2.471, 24.849], [6.342, 0.805, 19.328], [7.243, 5.716, 19.096], [4.766, 4.111, 20.714], [5.073, 7.565, 20.742], [8.617, 4.158, 18.951], [0.322, 7.643, 13.68], [2.628, 5.976, 24.842], [10.022, 7.756, 20.598], [10.32, 2.474, 24.792], [5.476, 2.056, 14.694], [7.88, 5.97, 24.844], [2.621, 9.475, 24.846], [10.274, 7.726, 22.835], [9.024, 7.723, 24.422], [10.053, 10.296, 13.89], [6.438, 9.471, 23.321], [0.648, 7.031, 18.814], [9.025, 0.72, 24.424], [0.886, 6.004, 21.178], [7.551, 4.217, 23.032], [3.724, 5.915, 20.94], [8.756, 9.176, 21.039], [3.772, 0.722, 24.422], [5.024, 0.721, 22.837], [7.553, 0.718, 23.036], [0.73, 1.735, 14.828], [5.024, 7.72, 22.835], [3.772, 7.724, 24.419], [3.774, 4.223, 24.423], [10.383, 0.254, 17.936], [4.388, 3.975, 16.588], [3.508, 2.236, 20.676], [1.188, 5.976, 23.316], [7.539, 9.632, 19.57], [6.188, 5.848, 21.068], [6.438, 5.97, 23.32], [7.552, 7.722, 23.034], [5.024, 4.221, 22.839], [10.275, 0.722, 22.836], [1.122, 9.116, 20.896], [10.321, 5.975, 24.789], [2.209, 5.827, 19.556], [7.596, 3.016, 16.096], [6.074, 2.438, 21.232], [2.302, 7.726, 23.027], [2.303, 0.725, 23.03], [3.526, 9.736, 21.129], [6.437, 2.468, 23.322], [7.604, 2.484, 19.624], [1.185, 9.475, 23.316], [0.991, 2.695, 21.176], [4.904, 0.747, 20.711], [10.316, 9.475, 24.791], [1.189, 2.474, 23.318], [2.627, 2.475, 24.847], [8.755, 2.793, 21.118], [9.253, 8.826, 18.608], [8.822, 6.139, 20.48], [0.883, 4.199, 19.248], [5.063, 9.471, 24.789], [9.025, 4.219, 24.419], [5.069, 2.471, 24.795], [5.07, 5.975, 24.795], [7.873, 9.471, 24.854], [2.303, 4.224, 23.032], [6.631, 7.767, 19.447], [9.893, 4.347, 20.667], [10.275, 4.22, 22.833], [1.224, 7.41, 16.936], [8.471, 8.355, 16.78], [7.216, 9.441, 17.334], [4.748, 10.457, 16.159], [3.758, 10.467, 18.779], [3.256, 4.08, 19.285], [1.316, 1.542, 18.801], [4.649, 6.379, 15.305], [1.933, 2.764, 19.783], [4.389, 1.562, 13.52], [7.396, 2.484, 14.638], [4.327, 5.536, 16.844], [3.321, 7.795, 19.479], [8.135, 6.697, 17.286], [8.841, 0.896, 18.974], [6.936, 3.822, 13.519], [4.888, 2.687, 12.273], [6.149, 3.968, 19.269], [5.474, 6.05, 17.983], [2.087, 0.788, 16.194], [2.504, 9.264, 19.855], [7.634, 0.694, 14.563], [0.532, 6.069, 15.665], [6.041, 9.479, 21.162], [3.272, 10.176, 16.957], [0.495, 9.034, 12.984], [2.76, 1.721, 13.859], [1.546, 9.511, 18.291], [10.071, 1.28, 16.32], [8.166, 8.635, 14.922]]}, "structure_after_r2SCAN": {"cell_angstrom": [10.5, 10.5, 30.0], "elements": "Si Si O O O O Si Si O Si Si Si O O Si O O O O O Si Si Si O Si Si O O Si Si O Si O O O O O Si Si O O O O O O O O O O O Si O Si O O O Si O O O Si O O O O O O O O Si Si O O O O O Hf Hf Hf O O O Hf O O O O O Hf O Hf O Hf O O O O Hf O O Hf O Hf Hf Hf O O Hf Hf O Hf O O O O O Hf O O O O O Hf Hf Hf O Hf O Hf O O O O O O Hf O O O O O Hf O Hf W O O O O O O V V V V O O O O O O O O V O O O W V O O O O", "tags": "11101110100010000010101010011111000100001110011001001010010111100110010111211111121212222121212112221222111211222212111221212112221111222222112111111111111111111111111111111", "positions_angstrom": [[1.35, 2.053, 10.695], [8.141, 1.002, 9.114], [1.857, 5.653, 9.49], [2.651, 1.291, 7.142], [2.08, 9.322, 13.109], [7.932, 9.608, 12.386], [3.578, 8.912, 12.567], [8.625, 1.405, 6.032], [10.143, 8.611, 16.333], [2.862, 2.906, 7.072], [1.826, 6.92, 8.425], [10.411, 3.842, 5.983], [3.904, 7.429, 13.036], [6.499, 3.457, 7.306], [7.624, 4.631, 7.35], [4.256, 3.054, 6.151], [7.015, 5.874, 6.526], [8.949, 10.359, 5.61], [4.592, 10.075, 13.051], [7.37, 8.236, 5.484], [8.739, 9.351, 11.004], [3.783, 0.12, 7.179], [2.054, 4.039, 9.604], [3.461, 9.398, 6.148], [8.31, 9.775, 13.961], [7.291, 8.768, 8.69], [8.755, 1.414, 7.676], [9.145, 2.426, 13.744], [9.763, 3.317, 12.517], [7.678, 3.901, 10.188], [0.32, 2.122, 11.96], [3.839, 5.96, 13.739], [2.096, 7.242, 5.279], [6.136, 8.044, 7.8], [7.091, 1.838, 5.546], [2.331, 5.439, 13.945], [9.135, 4.276, 6.895], [0.604, 6.722, 5.766], [6.324, 7.329, 6.337], [3.176, 3.6, 8.531], [2.484, 3.255, 10.99], [10.204, 8.746, 11.383], [7.549, 2.348, 9.735], [7.843, 4.937, 8.913], [9.776, 2.42, 5.4], [7.824, 8.289, 10.146], [1.649, 8.403, 9.158], [1.421, 3.504, 6.566], [3.222, 7.095, 7.602], [8.885, 3.894, 11.282], [3.409, 7.758, 6.124], [8.639, 8.682, 7.731], [5.614, 3.811, 12.3], [4.869, 7.239, 5.615], [3.44, 8.974, 10.961], [10.0, 7.893, 5.501], [8.78, 8.806, 6.083], [1.844, 0.528, 10.281], [7.026, 10.352, 8.938], [6.286, 4.279, 10.907], [0.919, 4.844, 14.493], [4.592, 4.955, 12.731], [0.764, 2.972, 9.42], [5.224, 0.85, 6.955], [3.758, 9.966, 8.64], [0.003, 4.608, 13.143], [1.055, 3.343, 15.109], [0.204, 5.249, 5.146], [0.657, 6.54, 7.384], [2.61, 9.625, 9.747], [5.748, 2.313, 6.434], [9.113, 0.234, 10.19], [2.554, 5.728, 17.363], [2.769, 8.233, 16.186], [7.715, 2.077, 24.732], [6.182, 0.414, 19.211], [7.089, 5.333, 18.971], [4.616, 3.727, 20.6], [4.899, 7.19, 20.632], [8.467, 3.773, 18.831], [0.216, 7.411, 13.613], [2.465, 5.581, 24.726], [9.874, 7.357, 20.513], [10.157, 2.08, 24.675], [5.389, 1.852, 14.607], [7.717, 5.575, 24.728], [2.458, 9.08, 24.73], [10.111, 7.332, 22.719], [8.862, 7.329, 24.305], [9.982, 10.1, 13.872], [6.275, 9.076, 23.205], [0.522, 6.695, 18.73], [8.862, 0.326, 24.307], [0.731, 5.596, 21.059], [7.388, 3.823, 22.916], [3.566, 5.538, 20.807], [8.605, 8.775, 20.897], [3.609, 0.328, 24.305], [4.861, 0.327, 22.721], [7.39, 0.324, 22.919], [0.635, 1.497, 14.812], [4.862, 7.326, 22.718], [3.609, 7.33, 24.302], [3.611, 3.829, 24.307], [10.238, -0.094, 17.821], [4.18, 3.656, 16.429], [3.354, 1.844, 20.544], [1.025, 5.582, 23.199], [7.37, 9.236, 19.453], [6.024, 5.462, 20.938], [6.275, 5.576, 23.204], [7.389, 7.328, 22.917], [4.861, 3.827, 22.722], [10.112, 0.328, 22.72], [0.97, 8.75, 20.774], [10.158, 5.581, 24.672], [2.047, 5.431, 19.44], [7.495, 2.929, 15.967], [5.917, 2.055, 21.107], [2.139, 7.332, 22.911], [2.14, 0.331, 22.914], [3.406, 9.299, 21.019], [6.274, 2.074, 23.205], [7.448, 2.096, 19.503], [1.022, 9.081, 23.2], [0.856, 2.319, 21.057], [4.754, 0.357, 20.607], [10.153, 9.081, 24.675], [1.026, 2.08, 23.202], [2.464, 2.08, 24.731], [8.615, 2.386, 20.981], [9.094, 8.439, 18.455], [8.667, 5.756, 20.349], [0.729, 3.809, 19.114], [4.9, 9.076, 24.673], [8.862, 3.825, 24.303], [4.906, 2.076, 24.679], [4.908, 5.58, 24.678], [7.71, 9.077, 24.738], [2.14, 3.83, 22.916], [6.446, 7.379, 19.323], [9.736, 3.954, 20.546], [10.112, 3.826, 22.717], [1.122, 7.166, 16.895], [8.335, 8.001, 16.675], [7.03, 9.032, 17.213], [4.642, 10.227, 16.111], [3.597, 10.111, 18.7], [3.102, 3.694, 19.165], [1.177, 1.15, 18.681], [4.575, 6.064, 15.163], [1.792, 2.382, 19.662], [4.328, 1.306, 13.442], [7.31, 2.307, 14.545], [4.174, 5.217, 16.694], [3.157, 7.418, 19.343], [7.992, 6.327, 17.13], [8.681, 0.5, 18.842], [6.803, 3.593, 13.389], [4.848, 2.364, 12.125], [5.99, 3.592, 19.146], [5.334, 5.664, 17.835], [1.965, 0.467, 16.06], [2.354, 8.879, 19.748], [7.58, 0.519, 14.617], [0.355, 5.847, 15.624], [5.902, 9.096, 21.042], [3.159, 9.877, 16.862], [0.428, 8.827, 12.987], [2.706, 1.509, 13.751], [1.415, 9.143, 18.153], [9.96, 1.051, 16.265], [8.066, 8.413, 14.805]]}, "run_times": ["melt and quench of 2 cells with the learned potential PET-MAD, 64 runs (173 atoms): 3,516 to 6,441 s each on 4 vCPUs (AMD EPYC).", "r²SCAN relaxation, 128 runs (173 atoms): 107 to 1,546 s each on 16 vCPUs (AMD EPYC, Intel Xeon).", "HSE06 single point, 4 runs (173 atoms): 647 to 3,188 s each on 16 vCPUs (AMD EPYC, Intel Xeon)."]}